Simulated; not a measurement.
{"formula": "Ca4BiAsO", "space_group": "I4mm", "property": "Seebeck coefficient against doping and temperature", "of": {"carriers": "electrons"}, "method": {"name": "Boltzmann equation at a constant relaxation time, on HSE06's bands with spin–orbit coupling, as our own script fitted them to its levels and r²SCAN's", "program": "The DFT code and BoltzTraP2 26.3.1", "known_error": "In our only tests with gaps over 1 eV in r²SCAN, on three oxides and TiCoSb, whose gaps reach 2.2 eV, it fell short of all 14 measured coefficients, typically by a third. Our checks add no k-points between the lines that a note describes, so a value can occasionally be off by several times what they show, above all where many bands cross near an edge, as in a supercell."}, "notes": ["Each mass is that of one parabolic band with as many electrons and the same conductivity or Seebeck coefficient.", "The values without an axis are for grains of all orientations side by side.", "While one sign of carrier conducts, the coefficient depends on how the relaxation time changes with energy, and not on its length. The second set of values has scattering in proportion to the density of states, which in doped crystals missed measurements by more, nearly always falling short, and sometimes had the wrong sign.", "Doping only moves the Fermi level in the static crystal's bands, which is crude at 10²¹ per cm³. Phonon drag and polarons are left out, and whether the crystal can be so doped or so heated isn't calculated.", "The remaining notes are on the crystal's structure and ground state.", "Without spin–orbit coupling, the gap in r²SCAN of a compound of Pb, Bi or Po can be far wider than the real one, as it is in PbTe and Bi₂Te₃.", "With spin–orbit coupling a gap in r²SCAN is usually too narrow, so it needn't be nearer the real one than the gap without."], "caution": "Some of these results are doubtful; see the notes after them.", "structure": {"cell": {"a": 4.613, "c": 16.346}, "sites": [["Ca", "2a", 0, 0, 0], ["Ca", "2a", 0, 0, 0.348], ["Ca", "4b", 0, 0.5, 0.1556], ["Bi", "2a", 0, 0, 0.8023], ["As", "2a", 0, 0, 0.5283], ["O", "2a", 0, 0, 0.142]], "relaxed_in": "r²SCAN", "starting_structure": "a calculated one from the Open Quantum Materials Database"}, "values": {"net_doping_per_cm3": [1e+18, 1e+19, 1e+20, 1e+21], "seebeck_coefficient_microvolt_per_K": {"300 K": [-355, -172, -57, null], "600 K": [-456, -265, -116, null], "900 K": [-530, -335, -170, -84]}, "seebeck_coefficient_with_scattering_by_density_of_states_microvolt_per_K": {"300 K": [-301, -122, -16, null], "600 K": [-389, -197, -47, null], "900 K": [-446, -251, -82, 8]}, "seebeck_coefficient_by_axis_microvolt_per_K": {"a": {"300 K": [-354, -171, -56, null], "600 K": [-456, -264, -116, null], "900 K": [-530, -336, -171, -82]}, "c": {"300 K": [-363, -179, -62, null], "600 K": [-464, -271, -112, null], "900 K": [-529, -334, -161, null]}}, "conductivity_over_relaxation_time_1e18_per_ohm_m_s": {"300 K": [0.095, 0.91, 6.9, null], "600 K": [0.082, 0.79, 6.6, null], "900 K": [0.07, 0.69, 6.1, 40]}, "conductivity_over_relaxation_time_by_axis_1e18_per_ohm_m_s": {"a": {"300 K": [0.13, 1.2, 9.2, null], "600 K": [0.11, 1.1, 8.8, null], "900 K": [0.095, 0.94, 8.2, 55]}, "c": {"300 K": [0.026, 0.25, 2.2, null], "600 K": [0.023, 0.23, 2.0, null], "900 K": [0.021, 0.2, 1.8, null]}}, "undoped_seebeck_coefficient_microvolt_per_K": {"600 K": -32, "900 K": -40}, "undoped_seebeck_coefficient_with_scattering_by_density_of_states_microvolt_per_K": {"600 K": -174, "900 K": -142}, "undoped_seebeck_coefficient_by_axis_microvolt_per_K": {"a": {"600 K": -1, "900 K": -17}, "c": {"600 K": -413, "900 K": -328}}, "undoped_conductivity_over_relaxation_time_1e18_per_ohm_m_s": {"600 K": 1e-05, "900 K": 0.0012}, "undoped_conductivity_over_relaxation_time_by_axis_1e18_per_ohm_m_s": {"a": {"600 K": 1.4e-05, "900 K": 0.0017}, "c": {"600 K": 2.3e-06, "900 K": 0.00028}}, "undoped_carriers_of_each_sign_per_cm3": {"600 K": 64000000000000.0, "900 K": 9200000000000000.0}, "fermi_level_above_the_conduction_band_bottom_eV": {"300 K": [-0.04, 0.03, 0.19, null], "600 K": [-0.14, -0.02, 0.17, null], "900 K": [-0.28, -0.09, 0.13, 0.49]}, "conductivity_mass_in_electron_masses": {"300 K": [0.3, 0.31, 0.41, null], "600 K": [0.35, 0.35, 0.43, null], "900 K": [0.4, 0.41, 0.46, 0.7]}, "seebeck_mass_in_electron_masses": {"300 K": [0.34, 0.35, 0.41, null], "600 K": [0.38, 0.38, 0.46, null], "900 K": [0.44, 0.45, 0.53, 0.98]}, "highest_power_factor_over_relaxation_time_1e10_W_per_m_K2_s": {"300 K": 4.1, "600 K": 15, "900 K": 28}, "doping_at_that_power_factor_per_cm3": {"300 K": 8e+20, "600 K": 9e+20, "900 K": 1e+21}, "seebeck_coefficient_at_that_power_factor_microvolt_per_K": {"300 K": -33, "600 K": -62, "900 K": -84}, "with_a_coefficient_of_at_least_100_microvolt_per_K": {"highest_power_factor_over_relaxation_time_1e10_W_per_m_K2_s": {"300 K": 2.8, "600 K": 9.2, "900 K": 26}, "doping_at_that_power_factor_per_cm3": {"300 K": 2e+19, "600 K": 1e+20, "900 K": 6e+20}, "seebeck_coefficient_at_that_power_factor_microvolt_per_K": {"300 K": -138, "600 K": -101, "900 K": -100}}, "gap_of_these_bands_eV": 1.3}, "ground_state": {"method": "r²SCAN", "program": "dft", "energy_above_hull_meV_per_atom": 2, "magnetic_order": "none"}, "notes_on_the_results": {"notes": ["The bands are r²SCAN's, corrected by a fit to HSE06's own levels at 66 k-points. Near the edges the fit misses a point that is left out of it by about 6 meV, on average.", "The bands have a gap of 1.30 eV, against a gap of 1.05 eV in r²SCAN with spin–orbit coupling.", "Within 0.3 eV of their bottom, the conduction bands have minima at the zone-boundary point k = (0, 0, 1) (one valley). Here k is in the reciprocal axes of the conventional cell. Valleys with a barrier of under 15 meV between them count as one. Where two bands cross, the interpolation can make the crossing look like a valley.", "The sums count the calculated bands' states within 1.2 eV of the band edges, with BoltzTraP2's limit on the Fermi function's argument (fd._FD_XMAX) set to 60. For the second set, our script finds the mean squared velocity at each energy in bins of 0.005 meV, on up to eight randomly shifted k-meshes.", "BoltzTraP2 interpolated the bands from 193 k-points that symmetry leaves distinct, and misses further points near the edges by about 1 meV. The crystal's lattice planes lie up to 8.2 Å apart, so each k-point near a band edge was put on a line of 12 across the zone, at right angles to those planes. As a check, the sums were repeated with lines of half as many, and with a Fourier series that is smoother from one line to the next, each time with other random shifts. That changes the given tables of Seebeck coefficients and conductivities by 3% or less, with a coefficient's size taken as at least 86 μV/K and at most 500. Any that it changes by over 5%, or doesn't give, is null, as is an axis's coefficient wherever its conductivity is. So is any mass or power factor that rests on one, or itself changes by over 10%, or whose best doping isn't settled.", "The undoped values hang on the gap, and the coefficient above all on the assumption that electrons and holes have the same relaxation time. At 600 and 900 K they hold only for a perfect crystal, since a real one's defects can outnumber so few carriers. At 300 K so few carriers cross the gap that they aren't given.", "A Seebeck coefficient is also null where the Fermi level would lie over 0.5 eV beyond the gap, which wasn't calculated.", "The highest power factor is sought among the dopings of 10¹⁷ to 10²¹ per cm³ that give the coefficient the carriers' own sign, and leave the Fermi level within 0.5 eV of the gap. At 300, 600 and 900 K it is still rising at one of those limits. At 300, 600 and 900 K its coefficient is under 100 μV/K in size, so the carriers' own conduction of heat would leave a poor thermoelectric."]}, "run_times": {"this_property": ["r²SCAN+SOC single point with band energies, 3 runs (7 atoms, 75 k-points): from 14 s (bands at 30 k-points) to 37 s (bands at 48 k-points) on 16 vCPUs (Intel Xeon), summing to 76 s.", "r²SCAN+SOC single point with band energies, 2 runs (7 atoms, 75 k-points): 32 s (bands at 6 k-points) and 35 s (bands at 8 k-points) on 4 vCPUs (Intel Xeon).", "Gaussian-process model of a hybrid's correction to the bands, 4 runs: 1 to 2 s each on 4 vCPUs (AMD EPYC), summing to 5 s.", "HSE06+SOC single point with band energies, 3 runs (7 atoms, 32 k-points, light settings): from 1.8 min (bands at 22 k-points) to 3.6 min (bands at 18 k-points) on 16 vCPUs (Intel Xeon), summing to 8.2 min.", "r²SCAN+SOC single point with band energies (7 atoms, 75 k-points, bands at 104 k-points): 65 s on 16 vCPUs (Intel Xeon).", "BoltzTraP2, band interpolation and Boltzmann transport, 3 runs (7 atoms, 18 bands): from 22 s to 41 s (both of those: 193 irreducible k-points) on 4 vCPUs (AMD EPYC), summing to 98 s.", "BoltzTraP2, band interpolation and search for valleys (7 atoms, 18 bands, 95 irreducible k-points): 11 s on 4 vCPUs (AMD EPYC).", "Together these used 3.0 vCPU-hours."]}}